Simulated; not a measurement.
{"formula": "Sr5Ti4MoO15", "space_group": "Cmmm", "property": "Bader charges", "method": {"name": "r²SCAN+U (U = 1.4 eV on Ti and 2.7 eV on Mo), with Bader's analysis of the density", "program": "our DFT code", "known_error": "In our tests on over 100 crystals, our DFT code's and VASP's mean charges of an element differed by 0.01 e in the median, and by about 0.3 e at most, in perchlorates, where our DFT code's match a calculation with all the electrons."}, "notes": ["Sites are numbered by element in the order of the structure's list, and are given only where an element's atoms differ by 0.05 e or more.", "A Bader charge is not an oxidation state: in a salt it's usually smaller, and in an alloy it also counts how the atoms share the space.", "Our own script averages the atoms' charges, and gives any maximum of the density on a bond between two like atoms of a non-metal or metalloid to those atoms.", "Electrons between the atoms, as in an electride, count as an atom's unless the density has a maximum there.", "The remaining notes are on the crystal's structure and ground state.", "r²SCAN+U can choose the wrong magnetic order, or give one to a crystal that really has none."], "caution": "The crystal's structure or ground state is in some doubt; see the notes after the results.", "structure": {"cell": {"a": 5.567, "b": 27.889, "c": 3.911}, "sites": [["Sr", "2a", 0, 0, 0], ["Sr", "4i", 0, 0.2004, 0], ["Sr", "4i", 0, 0.3966, 0], ["Ti", "4j", 0, 0.1009, 0.5], ["Ti", "4j", 0, 0.2994, 0.5], ["Mo", "2c", 0.5, 0, 0.5], ["O", "2b", 0.5, 0, 0], ["O", "4f", 0.25, 0.25, 0.5], ["O", "4i", 0, 0.1016, 0], ["O", "4i", 0, 0.2996, 0], ["O", "8q", 0.2453, 0.0516, 0.5], ["O", "8q", 0.2489, 0.3491, 0.5]], "relaxed_in": "r²SCAN+U (U = 1.4 eV on Ti and 2.7 eV on Mo)", "starting_structure": "a guess, made by putting other elements into another crystal's structure, and relaxing or resizing it with learned potentials"}, "values": {"mean_charges_e": {"Sr": 1.63, "Ti": 2.37, "Mo": 2.35, "O": -1.33}, "charges_of_unlike_sites_e": {"O1": -1.27, "O2": -1.34, "O3": -1.34, "O4": -1.34, "O5": -1.33, "O6": -1.35}, "mean_basin_volumes_Å3": {"Sr": 15.7, "Ti": 6.6, "Mo": 9.8, "O": 12.6}}, "ground_state": {"method": "r²SCAN+U", "program": "our DFT code", "energy_above_hull_meV_per_atom": 5, "magnetic_order": "antiferromagnetic"}, "notes_on_the_results": {"notes": ["The remaining notes are on the crystal's structure and ground state.", "The ground state's Fermi level lies about 1.0 eV above a gap of about 0.8 eV, with 4 electrons between them for every 50 atoms.", "The crystal comes out as a metal with its U, which suits insulators: a U favours moments, and an order of charges or orbitals that would open a gap can be missed."]}, "run_times": {"this_property": ["Our DFT code, r²SCAN+U single point with Bader charges (50 atoms, 162 k-points, spin-polarised): 5.3 min on 16 vCPUs (AMD EPYC)."]}}